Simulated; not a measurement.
{"formula": "CaIn2F8", "space_group": "C2/m", "property": "band gap", "method": {"name": "HSE06, without phonons or spin–orbit coupling, but for the values that name the coupling", "program": "dft"}, "notes": ["Coordinates of k are in the reciprocal axes of the conventional cell."], "values": {"band_gap_eV": 6.04, "gap_type": "indirect", "valence_top_at": "zone-boundary point k = (0, 0, 0.5)", "conduction_bottom_at": "Γ", "least_direct_gap_eV": 6.25, "least_direct_gap_at": "Γ", "band_gap_with_spin_orbit_eV": 6.04}, "structure": {"cell": {"a": 9.916, "b": 7.458, "c": 4.3, "beta": 100.94}, "sites": [["Ca", "2a", 0, 0, 0], ["In", "4i", 0.3533, 0, 0.692], ["F", "4i", 0.1506, 0, 0.6878], ["F", "4i", 0.4147, 0, 0.2319], ["F", "8j", 0.1298, 0.2347, 0.2342]], "relaxed_in": "r²SCAN", "starting_structure": "a calculated one from the Alexandria database"}, "ground_state": {"method": "r²SCAN", "program": "dft", "energy_above_hull_meV_per_atom": 100, "band_gap_eV": 4.59, "magnetic_order": "none"}, "notes_on_the_results": {"notes": ["Spin–orbit coupling doesn't change the gap in r²SCAN on this structure, and so is taken not to change HSE06's.", "The remaining notes are on the crystal's structure and ground state.", "Another structure of this formula, one from Alexandria in space group C2/m too but with its atoms arranged differently, lies 67 meV per atom below the crystal."], "on_the_method": {"known_error": "In our tests on 19 halides to which it gave over 6 eV, HSE06 was 2 eV narrower than the measured gap on average."}}, "run_times": {"this_property": ["HSE06 single point with band energies (11 atoms, 36 k-points, bands at 5 k-points): 10 s on 16 vCPUs (AMD EPYC).", "r²SCAN+SOC single point with band energies (11 atoms, 64 k-points, with a search for the band edges over many further k-points): 9 s on 16 vCPUs (AMD EPYC).", "Together these used 5.1 vCPU-minutes.", "Of these, the runs added for a study of the band edges with spin–orbit coupling (methods run: r²SCAN+SOC) used 2.4 vCPU-minutes.", "A calculation may also rest on runs that weren't added for it."]}}